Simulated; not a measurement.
{"formula": "Ni2Si(P2O7)2", "space_group": "C2/c", "property": "lattice thermal conductivity", "of": {"temperature_K": 600}, "method": {"name": "the phonons' Boltzmann equation with three-phonon, four-phonon and isotope scattering but none by spins, and wave-like tunnelling between branches, on forces from r²SCAN+U", "program": "The DFT code, phono3py 4.13 and FourPhonon 1.3, with our own scripts for the force constants", "known_error": "In our test of r²SCAN near 300 K on 7 crystals with such strongly damped phonons, it was typically a factor of 1.4 from the measured value, and mostly too low. None of those was a metal or a magnet, or held hydrogen."}, "notes": ["The conductivity is a mean over directions, for the perfect lattice as it is at 0 K, whether or not that survives to this temperature.", "The force constants were fitted to the forces in 70 randomly displaced supercells, with Born charges found by perturbation theory with PBEsol+U, on the crystal as relaxed in that, with a U of 6.2 eV on Ni.", "The forces are those of the antiferromagnetic state that was calculated, at 0 K. Heat that the spins carry is left out, and so is their scattering of phonons. That scattering would lower the lattice's part, above all where the spins are disordered. In our test at 300 K, MnF₂, MnO and MnTe, and NiO and Fe₂O₃ with a U, came out at 0.7 to 1.4 times their measured conductivities, but Cr₂O₃ at 3.4 times.", "The strongest bonds set the cubic forces' share, which says little of a loosely held atom.", "The carriers' medians are weighted by the heat that each mode carries, and that of the free path needn't be the product of the other two. These medians follow whichever modes still carry the heat, so more scattering can raise them.", "Branches are counted from the lowest at each wavevector.", "The phonons' mesh has 126 wavevectors, and a listed mode's share of the heat is that of all its equivalent wavevectors together. The modes nearest Γ also stand for the longer waves that the mesh misses, so their shares, and those of the lowest frequencies, depend on the mesh. The four-phonon rates are sampled at random, so the lifetime and share of a mode that is scattered mostly that way can be far off.", "Tunnelling between branches is in the conductivity, and is left out of the shares of the heat and of the medians.", "The grains' walls are taken to scatter every phonon. The values by axis within one grain have the bulk crystal's tunnelling.", "An element's sites are numbered in the order in which the structure lists them.", "The heat capacity and the diffusivity too are the vibrations' alone.", "Wavevectors q are in the reciprocal axes of the conventional cell.", "The remaining notes are on the crystal's structure and ground state.", "In our tests on oxides of divalent Mn or Ni, the gap in r²SCAN with a U was mostly too narrow, by up to 1.8 eV.", "r²SCAN+U can choose the wrong magnetic order, or give one to a crystal that really has none."], "caution": "Some of these results are doubtful; see the notes after them.", "structure": {"cell": {"a": 16.93, "b": 4.91, "c": 12.22, "beta": 103.63}, "sites": [["Ni", "8f", 0.2476, 0.1498, 0.129], ["Si", "4e", 0, 0.8385, 0.25], ["P", "8f", 0.1267, 0.3683, 0.6365], ["P", "8f", 0.1365, 0.1663, 0.4158], ["O", "8f", 0.0456, 0.353, 0.6776], ["O", "8f", 0.0642, 0.0299, 0.3318], ["O", "8f", 0.0955, 0.2172, 0.5186], ["O", "8f", 0.1442, 0.3404, 0.1201], ["O", "8f", 0.1544, 0.4305, 0.3678], ["O", "8f", 0.1946, 0.1968, 0.7073], ["O", "8f", 0.2056, 0.0318, 0.9553]], "relaxed_in": "r²SCAN+U (U = 2.4 eV on Ni)", "starting_structure": "a measured one from the Crystallography Open Database"}, "values": {"conductivity_W_per_m_K": 1.9, "conductivity_by_axis_W_per_m_K": {"a": 2.0, "b": 1.9, "c": 2.0}, "principal_conductivities_W_per_m_K": [1.8, 1.9, 2.2], "isotopically_pure_conductivity_W_per_m_K": 1.9, "conductivity_in_100_nm_grains_W_per_m_K": 1.8, "conductivity_by_axis_within_one_100_nm_grain_W_per_m_K": {"a": 1.8, "b": 1.8, "c": 1.9}, "frequency_below_which_heat_is_carried_in_100_nm_grains_cm-1": {"50%": 75, "90%": 506}, "percent_of_heat_by_the_lowest_three_branches_in_100_nm_grains": 54, "lattice_thermal_diffusivity_mm2_per_s": 0.66, "isochoric_heat_capacity_MJ_per_m3_K": 2.97, "heat_carriers": {"median_free_path_nm": 5.4, "median_speed_km_per_s": 2.9, "median_lifetime_ps": 2.0, "percent_of_heat_capacity_that_carries_half_the_heat": 0.72}, "frequency_below_which_heat_is_carried_cm-1": {"50%": 66, "90%": 438}, "percent_of_heat_by_frequency_cm-1": {"0 to 100": 65, "100 to 200": 15, "200 to 300": 7, "300 to 400": 3, "400 to 500": 2, "500 to 600": 2, "600 to 700": 2, "over 700": 5}, "percent_of_heat_by_branch": {"1": 20, "2": 25, "3": 15, "4": 3, "5": 2, "6": 2, "7 to 126": 33}, "modes_that_carry_the_most_heat": [{"branch": 3, "at": "q = (1/3, 0, 0)", "equivalent_wavevectors": 2, "frequency_cm-1": 44, "speed_km_per_s": 6.1, "lifetime_ps": 9.9, "percent_of_heat": 6.0}, {"branch": 1, "at": "q = (1/3, 1/7, 0)", "equivalent_wavevectors": 4, "frequency_cm-1": 42, "speed_km_per_s": 3.3, "lifetime_ps": 6.9, "percent_of_heat": 3.3}, {"branch": 1, "at": "q = (1/3, 0, 0)", "equivalent_wavevectors": 2, "frequency_cm-1": 27, "speed_km_per_s": 3.4, "lifetime_ps": 16, "percent_of_heat": 3.1}, {"branch": 2, "at": "q = (0, 1/7, 0)", "equivalent_wavevectors": 2, "frequency_cm-1": 41, "speed_km_per_s": 3.9, "lifetime_ps": 7.2, "percent_of_heat": 3.0}, {"branch": 2, "at": "q = (1/3, 0, 0)", "equivalent_wavevectors": 2, "frequency_cm-1": 30, "speed_km_per_s": 4.2, "lifetime_ps": 9.8, "percent_of_heat": 2.9}, {"branch": 3, "at": "q = (0, 1/7, 0)", "equivalent_wavevectors": 2, "frequency_cm-1": 57, "speed_km_per_s": 5.4, "lifetime_ps": 3.5, "percent_of_heat": 2.8}, {"branch": 2, "at": "q = (0, 0, 1/3)", "equivalent_wavevectors": 2, "frequency_cm-1": 40, "speed_km_per_s": 4.0, "lifetime_ps": 5.8, "percent_of_heat": 2.5}, {"branch": 2, "at": "q = (1/3, 0, −1/3)", "equivalent_wavevectors": 2, "frequency_cm-1": 42, "speed_km_per_s": 4.1, "lifetime_ps": 5.8, "percent_of_heat": 2.4}], "heat_capacity_weighted_anharmonic_linewidth_percent_of_frequency": 4.3, "cubic_forces_at_classical_thermal_displacements_percent_of_harmonic": 18, "four_phonon_percent_of_heat_carrying_phonons_scattering": 27, "tunnelling_percent_of_conductivity": 47}, "ground_state": {"method": "r²SCAN+U", "program": "dft", "energy_above_hull_meV_per_atom": 0, "magnetic_order": "antiferromagnetic"}, "notes_on_the_results": {"notes": ["The direction of the lowest principal value lies 34° from the normal to b and c.", "The conductivity would be 24% higher without four-phonon scattering, and unchanged in the relaxation-time approximation.", "Our own correction for the longest sound waves, which phono3py's mesh samples poorly, gives 8% of the conductivity.", "Tunnelling isn't calculated again for the mean values without four-phonon scattering, with one isotope of each element and in grains, but is held at 0.92 W/(m K).", "By the fitted force constants, the lowest optical mode at Γ is 57 cm⁻¹, with 61% of its kinetic energy on O (25% on O2 and 12% on O1), 21% on Ni and 16% on P (12% on P1); and the lowest mode of the waves that double the cell, at the zone-boundary point q = (1, 0, 0), is 41 cm⁻¹, with 49% of its kinetic energy on O, 26% on Ni and 25% on P (14% on P1 and 12% on P2).", "At 600 K its phonons are strongly damped. Heat then also shifts their frequencies, which is left out, and can change the value by a third or more.", "A separate calculation of its harmonic spectrum, by frozen waves, found no imaginary mode at its own wavevectors."]}, "run_times": {"this_property": ["Drawing of randomly displaced supercells: 7 s on 4 vCPUs (AMD EPYC).", "r²SCAN+U single point, 74 runs (spin-polarised): from 22 s (126 atoms, 2 k-points) to 3.2 min (210 atoms, 3 k-points) on 16 vCPUs, summing to 83 min.", "PBEsol+U single point, 2 runs (42 atoms, spin-polarised): 12 s (25 k-points) and 46 s (96 k-points) on 16 vCPUs (AMD EPYC).", "PBEsol+U relaxation (42 atoms, 25 k-points, spin-polarised, 7 steps): 34 s on 16 vCPUs (AMD EPYC).", "PBEsol+U single point with band energies, 2 runs (42 atoms, 96 k-points, spin-polarised): 60 s (bands at 47 k-points) and 98 s (bands at 106 k-points) on 16 vCPUs (AMD EPYC).", "PBEsol+U DFPT permittivity and Born charges with their ground state (42 atoms, 25 k-points, spin-polarised): 11 min on 16 vCPUs (AMD EPYC).", "phono3py and FourPhonon, phonon Boltzmann transport with three-phonon scattering and randomly sampled four-phonon processes, after a fit of force constants to given forces (42 atoms, 126 three-phonon q-points): 22 min on 16 vCPUs (AMD EPYC).", "Together these used 32 vCPU-hours."]}}